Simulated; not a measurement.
{"formula": "BaCoCm2S5", "space_group": "I4/mcm", "property": "relaxed structure and formation energy", "method": {"name": "r²SCAN", "program": "dft", "known_error": "On compounds of Pa to Cm in our tests, with or without rVV10, it missed over 50 measured formation enthalpies by 0.07 to 0.08 eV per atom and 147 volumes by 2.2% on average."}, "notes": ["DFT took every step of the relaxation. No distortion of lower symmetry was looked for, except any that an order of spins or orbitals brings, so the crystal may be unstable against one.", "The values with spin–orbit coupling rest on a further run, with no atom moved and the spins started along c. All the others leave it out. With Pa to Cm we haven't tested the coupling's effect on the formation energy against measurement, and it can differ much between functionals and between programs.", "The hull is built from a list of measured and predicted phases of these elements, in the same method. Most of those were relaxed by a learned potential and then loosely by DFT, which in a few left the potential's cell as it was.", "In our tests the cohesive energies of 22 transition metals missed by 0.4 eV per atom on average, and a compound carries its elements' errors in proportion.", "In our tests the cohesive energies of Th to Cm missed by up to 1 eV per atom.", "The density takes Cm's mass number as 247.", "A label such as S1 counts that element's sites, in the structure's order.", "Our list of phases has no other structure of this formula, so none was compared.", "Nearly all the compounds of Cm from which the hull is built are copies of like elements' compounds, so a missing competing phase is likelier than usual.", "Curium has no stable isotope, so this crystal is radioactive.", "Its gap is called direct or indirect in the zone of the magnetic cell, which is twice as large as the crystal's primitive cell and folds its bands.", "r²SCAN can choose the wrong magnetic order, or give one to a crystal that really has none."], "caution": "Some of these results are doubtful; see the notes after them.", "values": {"formation_energy_eV_per_atom": -1.931, "energy_above_hull_meV_per_atom": 20, "cohesive_energy_eV_per_atom": 5.16, "band_gap_eV": 0.69, "gap_is_direct": true, "least_direct_gap_eV": 0.69, "density_g_per_cm3": 6.93, "volume_Å3_per_atom": 22.65, "magnetic_order": "antiferromagnetic", "kind_of_order_is_decided_in_this_method": true, "net_moment_μB_per_formula_unit": 0.0, "formation_energy_with_spin_orbit_eV_per_atom": -1.916, "band_gap_with_spin_orbit_eV": 0.67, "dimensions_of_bonding": 3, "is_polar": false, "nearest_neighbours_Å": {"Co–S": 2.25, "Cm–S": 2.76, "Ba–S": 3.36}, "neighbours": {"Ba": "10 S (8 at 3.36 and 2 at 3.38 Å)", "Co": "4 S at 2.25 Å [CoS₄ tetrahedron, angles 92 to 119°]", "Cm": "8 S (2 at 2.76, 2 at 2.91 and 4 at 3.01 Å)", "S1": "4 Cm at 2.91 Å and 2 Ba at 3.38 Å", "S2": "1 Co at 2.25 Å, 3 Cm (1 at 2.76 and 2 at 3.01 Å) and 2 Ba at 3.36 Å"}, "shortest_distances_of_other_pairs_Å": {"Cm–Cm": 3.57, "Co–Cm": 3.82, "Ba–Co": 3.89}, "lowest_mixture_of_other_formulas": [{"formula": "BaCm2S4", "space_group": "Pnma", "share_of_atoms": 0.778, "formation_energy_eV_per_atom": -2.363, "structure_is_by_analogy": true}, {"formula": "CoS", "space_group": "F-43m", "share_of_atoms": 0.222, "formation_energy_eV_per_atom": -0.51, "structure_is_from": "our own calculations"}], "energy_above_that_mixture_meV_per_atom": 20}, "structure": {"cell": {"a": 7.77, "c": 13.503}, "sites": [["Ba", "4a", 0, 0, 0.25], ["Co", "4b", 0, 0.5, 0.25], ["Cm", "8h", 0.1626, 0.6626, 0], ["S", "4c", 0, 0, 0], ["S", "16l", 0.1472, 0.6472, 0.3659]], "relaxed_in": "r²SCAN", "before_relaxation": {"source": "a guess, made by putting other elements into another crystal's structure, with its cell estimated from like compounds, by learned potentials and a fit to DFT's volumes", "space_group": "I4/mcm", "cell": {"a": 7.801, "c": 13.372}, "sites": [["Ba", "4a", 0, 0, 0.25], ["Co", "4b", 0, 0.5, 0.25], ["Cm", "8h", 0.163, 0.663, 0], ["S", "4c", 0, 0, 0], ["S", "16l", 0.1454, 0.6454, 0.3646]]}}, "notes_on_the_results": {"notes": ["Through its 10 S, Ba shares faces with 8 Cm, edges with 4 Ba and 4 Co, and corners with 2 Ba and 8 Cm. Through its 4 S, Co shares edges with 4 Ba and 4 Cm, and corners with 4 Cm. Through its 8 S, Cm shares faces with 4 Ba and 5 Cm, edges with 2 Co, and corners with 4 Ba, 2 Co and 2 Cm.", "The formation energy is relative to bcc Ba, ferromagnetic fcc Co (lower in r²SCAN than its usual form), antiferromagnetic distorted double hcp Cm and orthorhombic S₈.", "The relaxed crystal is itself among the listed phases, one built by analogy with a form of BaNd₂CoS₅.", "Spin–orbit coupling changes the gap by at most a third, and on average narrows the direct gaps by under a third of the least one, so the bands are taken not to be inverted by it. Its band edges weren't searched for again with spin–orbit coupling, so its gap with that may be too wide.", "Without a U, the gap in r²SCAN of a compound with moments on an open d shell can be several times too narrow."]}, "run_times": {"relaxation_and_ground_state": ["r²SCAN single point, 14 runs (spin-polarised): from 55 s (18 atoms, 32 k-points, light settings) to 1.8 min (36 atoms, 16 k-points, light settings) on 4 vCPUs (Intel Xeon), summing to 20 min.", "r²SCAN single point, 6 runs (spin-polarised): from 24 s (18 atoms, 5×5×5 k-mesh) to 63 s (36 atoms, 16 k-points, light settings) on 16 vCPUs (Intel Xeon), summing to 4.2 min.", "r²SCAN relaxation, 2 runs (75 k-points, spin-polarised): 1.8 min (18 atoms, 7 steps) and 2.9 min (36 atoms, 5 steps) on 16 vCPUs (Intel Xeon).", "r²SCAN single point with band energies, 4 runs (36 atoms, spin-polarised): from 53 s (75 k-points, bands at 11 k-points) to 3.4 min (75 k-points, bands at 17 k-points) on 16 vCPUs (Intel Xeon), summing to 8.4 min.", "r²SCAN+SOC single point with band energies (36 atoms, 16 k-points, bands at 8 k-points): 11 min on 16 vCPUs (AMD EPYC).", "Together these used 8.9 vCPU-hours."]}}